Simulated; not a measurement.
{"formula": "MnFe4", "space_group": "I4/m", "property": "Bader charges", "method": {"name": "r²SCAN, with Bader's analysis of the density", "program": "our DFT code", "known_error": "In our tests on over 100 crystals, our DFT code's and VASP's mean charges of an element differed by 0.01 e in the median, and by about 0.3 e at most, in perchlorates, where our DFT code's match a calculation with all the electrons."}, "notes": ["A Bader charge is not an oxidation state: in a salt it's usually smaller, and in an alloy it also counts how the atoms share the space.", "Our own script averages the atoms' charges, and gives any maximum of the density on a bond between two like atoms of a non-metal or metalloid to those atoms.", "Electrons between the atoms, as in an electride, count as an atom's unless the density has a maximum there.", "The remaining notes are on the crystal's structure and ground state.", "r²SCAN puts the magnetic metals Cr, Fe and Co too low in energy beside many of their compounds, so one that has been made can seem unstable, most of all where that element is among its competing phases.", "r²SCAN can give a metal moments that are too large, or that the real one lacks, and can choose the wrong order."], "caution": "The crystal's structure or ground state is in some doubt; see the notes after the results.", "structure": {"cell": {"a": 6.538, "c": 2.895}, "sites": [["Mn", "2a", 0, 0, 0], ["Fe", "8h", 0.1893, 0.3891, 0]], "relaxed_in": "r²SCAN", "starting_structure": "a calculated one from the Alexandria database"}, "values": {"mean_charges_e": {"Mn": 0.29, "Fe": -0.07}, "mean_basin_volumes_Å3": {"Mn": 12.2, "Fe": 12.4}}, "ground_state": {"method": "r²SCAN", "program": "our DFT code", "energy_above_hull_meV_per_atom": 84, "magnetic_order": "ferromagnetic"}, "notes_on_the_results": {"notes": ["The remaining notes are on the crystal's structure and ground state.", "The crystal's relaxation moved far from the starting structure."]}, "run_times": {"this_property": ["Our DFT code, r²SCAN single point with Bader charges (5 atoms, 1,536 k-points, spin-polarised): 84 s on 4 vCPUs (AMD EPYC)."]}}